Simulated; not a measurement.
{"formula": "Lu2CuB4O10", "space_group": "P2_1/c", "property": "effective masses", "method": {"name": "r²SCAN without spin–orbit coupling or phonons, as the bare bands' conductivity masses, averaged over each edge's carriers at 300 K", "program": "The DFT code and BoltzTraP2 26.3.1", "known_error": "We have no test on magnets or on bands as narrow as its electrons' and holes', whose masses depend strongly on the functional, and whose real carriers often hop as small polarons."}, "notes": ["A carrier's mass is the harmonic mean over directions.", "The distance to the next band is the least at one k-point, among the states within 0.1 eV of the edge.", "A density-of-states mass is that of one band with both spins which would hold as many carriers.", "r²SCAN puts lutetium's filled 4f level too high, so it may form the valence top here or mix into it, where a real crystal's doesn't.", "The moments are held in their order, which a real crystal may have lost at 300 K. Another order, even of nearly the same energy, can halve or double a heavy mass.", "Values are capped at 50 mₑ. A heavier mass is only rough, and the interpolation's noise can make it far too light.", "Coordinates of k are in the reciprocal axes of the conventional cell.", "The remaining notes are on the crystal's structure and ground state.", "r²SCAN can choose the wrong magnetic order, or give one to a crystal that really has none."], "caution": "Some of these results are doubtful; see the notes after them.", "values": {"electron_mass_mₑ": 16, "electron_masses_by_direction_mₑ": {"at 12° from [10−1]": 10, "along b": 21, "at 26° from [101]": 25}, "electron_density_of_states_mass_mₑ": 10, "effective_density_of_conduction_states_at_300_K_per_cm3": 8.1e+20, "conduction_bottom_at": "zone-boundary point k = (0.5, 0, 0)", "distance_to_the_next_conduction_band_of_its_spin_eV": 0.0, "distance_to_the_conduction_bottom_of_the_other_spin_eV": 3.62, "hole_mass_mₑ": 40, "hole_masses_by_direction_mₑ": {"at 8° from the normal to the bc plane": 25, "along b": 44, "at 8° from c": "over 50"}, "hole_density_of_states_mass_mₑ": 21, "effective_density_of_valence_states_at_300_K_per_cm3": 2.4e+21, "valence_top_at": "Γ", "distance_to_the_next_valence_band_of_its_spin_eV": 0.0, "distance_to_the_valence_top_of_the_other_spin_eV": 0.33}, "structure": {"cell": {"a": 4.525, "b": 7.176, "c": 9.25, "beta": 89.8}, "sites": [["Lu", "4e", 0.0023, 0.1029, 0.3352], ["Cu", "2a", 0, 0, 0], ["B", "4e", 0.4632, 0.7307, 0.9201], ["B", "4e", 0.4695, 0.0974, 0.8368], ["O", "4e", 0.214, 0.5898, 0.6663], ["O", "4e", 0.2312, 0.6088, 0.9597], ["O", "4e", 0.3215, 0.5897, 0.3612], ["O", "4e", 0.3374, 0.164, 0.6984], ["O", "4e", 0.3537, 0.2214, 0.9519]], "relaxed_in": "r²SCAN", "starting_structure": "a measured one from the Crystallography Open Database"}, "ground_state": {"method": "r²SCAN", "program": "dft", "energy_above_hull_meV_per_atom": 0, "magnetic_order": "ferromagnetic", "kind_of_order_is_decided_in_this_method": false}, "notes_on_the_results": {"notes": ["Holes, whose edge lies at Γ: 24.6 mₑ at 8° from the normal to the bc plane, 43.5 along b and 87 at 8° from c, with a harmonic mean of 39.9. Their density-of-states mass, that of one band with both spins which would hold as many carriers as all their valleys do, is 20.8 mₑ. At the edge's own wavevector, the next band of its spin lies 0.05 eV lower. Among the states within 0.1 eV of the edge, that vertical distance falls to zero. The other spin's edge lies about 0.33 eV lower.", "The gap of these bands, 1.38 eV, is well under HSE06's, 3.88, but HSE06 can overstate the gaps of such compounds, so either may be the nearer.", "A check of the slopes at some points suggests that the interpolation makes the holes about 12% too heavy.", "The remaining notes are on the crystal's structure and ground state.", "The magnetic order is undecided, since the lowest states are too close to rank with confidence.", "Without a U, the gap in r²SCAN of a compound with moments on an open d shell can be several times too narrow."]}, "run_times": {"this_property": ["r²SCAN single point with band energies, 7 runs (34 atoms, 120 k-points, spin-polarised): from 29 s (bands at 12 k-points) to 1.9 min (bands at 160 k-points) on 16 vCPUs (AMD EPYC), summing to 7.8 min.", "BoltzTraP2, band interpolation and Boltzmann transport (34 atoms, 6 bands, 247 irreducible k-points): 6 s on 4 vCPUs (AMD EPYC).", "Together these used 2.1 vCPU-hours."]}}